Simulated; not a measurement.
{"what": "The passage of one Mg atom through graphene with a divacancy whose 4 rim atoms are replaced by N.", "series": ["Metals through graphene with a divacancy whose 4 rim atoms are replaced by N (the metal changes)", "Mg through openings in graphene (the opening changes)"], "method": "Plane-wave PAW DFT in our DFT code, with a smooth cutoff about 510 eV, Gaussian smearing of 0.05 eV, a dipole correction and a search for lower electronic states at each minimum and top. Structures, and every value that names no other method, are from r²SCAN+rVV10 on a shifted 2×2 k-mesh, at its own lattice constant. The values of HSE06+rVV10, rev-vdW-DF2, RPBE are single points at those structures, and not their own minima or saddles. HSE06's rVV10 has our DFT code's own fitted damping. RPBE has no dispersion. Each value under energies includes the change that r²SCAN+rVV10 gave on a shifted 4×4 k-mesh. The periodic cell is neutral, with one guest, and the sheet free-standing, with no substrate, metal film or field. Energies are static, with no zero-point or thermal terms, and with collinear spin and no spin–orbit coupling.", "search": "The learned potential PET-MAD-S 1.6 proposed the structures: it dropped the atom on up to ten spots of each face (or of one, where they're alike) and put it at 16 random places in the sheet, all within 2.5 Å of the defect's middle. The minima and tops given here were then relaxed in r²SCAN+rVV10, with every atom free and the cell fixed, the tops by a climbing elastic band. The atom was also dropped into the widest channel in r²SCAN+rVV10 itself. The path is the lowest over all those hops, which may be joined through copies by symmetry. Hops that looked far lower than the highest weren't climbed. No path was tried on which the atom stays behind in place of one of the sheet's, so a lower route may exist.", "lab_check": "The barriers are unchecked, as we found no measured one for a metal's passage through a known opening. Against related measurements, mostly on supported sheets or bulk crystals, r²SCAN+rVV10 missed two of our marks. Taking a top under the free atom's energy plus 0.3 eV as passable, it gave 4 of 5 reported outcomes (3 of them inferred with DFT's help), but not the only one that was blocked, Au at bilayer silica. For K on graphene it gave a binding 46% (0.46 eV) stronger, and a height just over 7% lower, than those on graphite, against marks of 25% and 7%. It met our marks on 6 bond lengths in graphene's holes (1.2% off on average; 4 are EXAFS fits of N-doped carbon powders) and on adatoms' sites and magnetism (5 of 6 right, but not Co's site).", "known_errors": "The search can miss a lower path or minimum. A second one, with other random starts and twice the effort, moved 5 of 58 random cases' barriers by over 0.1 eV: one down by 0.4 eV (53%), and four up by 8 to 14%. Another learned potential led DFT to a barrier over 0.1 eV lower in 2 of 27 (by 4 to 5%), and to such a deeper minimum in 1 of 28 (by 7% of its binding). Cells about twice as large moved 10 barriers by 0.05 eV on average (1.5% of their mean, but 45% of the smallest), and their binding energies by up to 7%, though the cases that depend most on the k-mesh weren't among them. In 4 cases VASP, on the same structures, differed by up to 0.02 eV in the barrier (at most 8%) and up to 0.13 eV in the binding energy (29% of that one).", "definitions": "A minimum counts if the guest has pulled none of the sheet's atoms from its place and lies within 3.3 Å of the defect's axis, or else only where no other was found. A landing is the lowest such one that an atom dropped from that side relaxed into, which can lie within the sheet, or at which the proposed paths stopped at over 0.5 Å from the middle on that side, if the way from there has the same top. A barrier is the path's top over that landing, so it leaves out the energy to get away again afterwards. The binding energy is the free atom's and the empty sheet's, less that of the deepest minimum that counts, which needn't lie on the path. A height is over the sheet's middle plane, as that lies about the atom. The solid metal is hcp Mg.", "empty_sheet": {"cell": "C66N4", "unstrained_lattice_constant_A": 2.455, "faces_are_alike": true, "widest_straight_channel_radius_to_the_nuclei_A": 1.92, "buckling_A": 0.3, "cell_moment_muB": {"r²SCAN+rVV10": 0.0, "HSE06+rVV10": 0.0, "rev-vdW-DF2": 0.0, "RPBE": 0.0}, "work_function_of_the_upper_face_eV": 4.51, "about": "This is the lowest form that was found from starts near the plain cut. One whose atoms have hopped to other sites could be lower.", "largest_move_as_the_opening_relaxed_A": 0.17}, "free_atom_moment_muB": {"r²SCAN+rVV10": 0.0, "HSE06+rVV10": 0.0, "rev-vdW-DF2": 0.0, "RPBE": 0.0}, "outcome": "From above the atom relaxes as far as it does from below, so no barrier was found on the way in. What holds it back is the depth of its minimum. In r²SCAN+rVV10 the opening holds the atom 6.0 eV more tightly than the perfect sheet does, so getting away costs more than passing.", "energies": {"barrier_from_above_eV": {"r²SCAN+rVV10": 0.0}, "binding_energy_eV": {"r²SCAN+rVV10": 6.11, "HSE06+rVV10": 5.93, "rev-vdW-DF2": 5.45, "RPBE": 4.76}, "deepest_minimum_over_the_solid_metal_eV": {"r²SCAN+rVV10": -4.3}, "deepest_minimum_over_an_adatom_on_the_perfect_sheet_eV": {"r²SCAN+rVV10": -5.97, "HSE06+rVV10": -5.76, "rev-vdW-DF2": -5.3, "RPBE": -4.81}}, "agreement": {"binding_energy": "The 4 functionals span 1.35 eV (22% of r²SCAN+rVV10's value), and agree on the sign."}, "landing_from_above": {"height_A": 0.05, "nearest_neighbours_A": {"N": [1.95, 1.95, 1.95, 1.95]}, "guest_hirshfeld_moment_muB": 0.0, "guest_bader_charge_e": 1.71, "largest_move_of_a_sheet_atom_A": 0.17, "cell_moment_muB": {"r²SCAN+rVV10": 0.0, "HSE06+rVV10": 0.0, "rev-vdW-DF2": 0.0, "RPBE": 0.0}, "work_function_of_the_upper_face_eV": 4.08}, "structures": {"about": "Cartesian positions in Å, from r²SCAN+rVV10, of the guest and of 24 of the sheet's atoms about its way.", "cell": [[14.728, 0.0, 0.0], [-7.364, 12.755, 0.0], [0.0, 0.0, 14.0]], "empty": ["C -1.75 2.47 -0.07", "N -0.57 1.83 -0.15", "C -1.82 3.90 -0.04", "C 1.82 -3.90 0.04", "N 0.57 -1.83 0.15", "C 1.75 -2.47 0.06", "N 1.87 0.43 -0.15", "C 3.02 -0.27 -0.07", "C 0.58 2.49 -0.12", "C 1.87 1.75 -0.12", "C -0.60 4.62 -0.04", "C 0.62 3.91 -0.06", "C 2.99 -1.72 0.00", "C 4.29 0.38 -0.04", "C 3.08 2.50 -0.06", "C 4.30 1.79 -0.04", "C -4.29 -0.38 0.04", "C -3.08 -2.50 0.06", "C -3.02 0.27 0.06", "N -1.87 -0.43 0.15", "C -2.99 1.72 0.00", "C -0.62 -3.91 0.06", "C -1.87 -1.75 0.12", "C -0.58 -2.49 0.12"], "landing_from_above": ["Mg 0.00 0.00 0.06", "C -1.75 2.48 0.01", "N -0.54 1.87 0.01", "C -1.81 3.91 0.00", "C 1.81 -3.91 0.02", "N 0.54 -1.87 0.05", "C 1.75 -2.48 0.02", "N 1.89 0.47 0.00", "C 3.02 -0.28 0.00", "C 0.64 2.55 -0.02", "C 1.89 1.83 -0.02", "C -0.60 4.64 -0.02", "C 0.64 3.95 -0.03", "C 2.98 -1.72 0.01", "C 4.29 0.38 -0.01", "C 3.10 2.53 -0.02", "C 4.32 1.80 -0.01", "C -4.29 -0.38 0.02", "C -3.10 -2.53 0.01", "C -3.02 0.28 0.04", "N -1.89 -0.47 0.05", "C -2.98 1.72 0.03", "C -0.64 -3.95 0.02", "C -1.89 -1.83 0.04", "C -0.64 -2.55 0.04"]}, "run_times": ["relaxation with r²SCAN+rVV10 in our DFT code (2 atoms): 4 s on 8 vCPUs (AMD EPYC).", "starting structures, relaxed by the learned potential PET-MAD-S 1.6 (70 atoms): 80 s on 4 vCPUs (AMD EPYC).", "r²SCAN+rVV10 relaxations in our DFT code, with searches for lower electronic states, 8 runs (70 to 71 atoms): 123 to 430 s each on 16 vCPUs (AMD EPYC).", "a search for resting places and paths, by the learned potential PET-MAD-S 1.6 (71 atoms): 149 s on 8 vCPUs (AMD EPYC).", "single points in our DFT code, with searches for lower electronic states, by r²SCAN+rVV10, rev-vdW-DF2, RPBE, 3 runs (1 to 71 atoms): 58 to 377 s each on 16 vCPUs (AMD EPYC).", "HSE06+rVV10 single point in our DFT code, started from r²SCAN+rVV10's, with searches for lower electronic states, 3 runs (1 to 71 atoms): 15 to 43 s each on one H200.", "r²SCAN+rVV10 relaxation of the solid metal in our DFT code (2 atoms): 10 s on 8 vCPUs (AMD EPYC)."]}